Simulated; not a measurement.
{"formula": "Ca4BiO(PO4)3", "space_group": "P2_1/m", "property": "refractive index and optical absorption", "method": {"name": "r²SCAN with spin–orbit coupling, by independent particles, with the shift that would give HSE06's gap without the coupling, and without excitons, local fields or phonons", "program": "dft", "known_error": "In our tests it missed 15 measured gaps of compounds of Tl, Pb or Bi by 0.4 eV on average, mostly too low, and eight refractive indices were 4% too high."}, "notes": ["Each transition is smeared by 0.1 eV, which limits how well an onset is placed.", "The remaining notes are on the crystal's structure and ground state.", "With spin–orbit coupling a gap in r²SCAN is usually too narrow, so it needn't be nearer the real one than the gap without."], "caution": "The crystal's structure or ground state is in some doubt; see the notes after the results.", "values": {"refractive_index_at_long_wavelengths": 1.78, "electronic_permittivity": 3.16, "refractive_index_at_589_nm": 1.8, "refractive_index_at_589_nm_by_polarisation": {"along b": 1.78, "at 26° from a": 1.8, "at 56° from c": 1.83}, "birefringence_at_long_wavelengths": 0.047, "birefringence_at_589_nm": 0.052, "abbe_number": 42, "onset_of_direct_absorption_at_1_per_μm_eV": 4.84, "onset_above_band_gap_eV": 0.16, "onset_of_direct_absorption_at_10_per_μm_eV": 4.9, "direct_absorption_at_589_nm_per_μm": 0, "efficiency_of_an_ideal_solar_cell_0.5_μm_thick_by_direct_absorption_percent": 0.0}, "structure": {"cell": {"a": 9.425, "b": 6.919, "c": 9.451, "beta": 119.77}, "sites": [["Ca", "2e", 0.0004, 0.25, 0.2648], ["Ca", "2e", 0.7553, 0.25, 0.503], ["Ca", "4f", 0.3374, 0.5022, 0.1692], ["Bi", "2e", 0.2165, 0.25, 0.7171], ["P", "2e", 0.0293, 0.25, 0.9032], ["P", "2e", 0.3732, 0.25, 0.4671], ["P", "2e", 0.5987, 0.25, 0.1303], ["O", "2e", 0.122, 0.25, 0.0903], ["O", "2e", 0.4102, 0.25, 0.0406], ["O", "2e", 0.4642, 0.25, 0.3691], ["O", "2e", 0.4966, 0.25, 0.6507], ["O", "2e", 0.6673, 0.25, 0.0132], ["O", "2e", 0.8442, 0.25, 0.8318], ["O", "2e", 0.9963, 0.25, 0.5033], ["O", "4f", 0.0856, 0.0719, 0.843], ["O", "4f", 0.2616, 0.0706, 0.4164], ["O", "4f", 0.3426, 0.5718, 0.7563]], "relaxed_in": "r²SCAN", "starting_structure": "a guess, made by putting other elements into another crystal's structure, and relaxing or resizing it with learned potentials"}, "ground_state": {"method": "r²SCAN", "program": "dft", "energy_above_hull_meV_per_atom": 1, "magnetic_order": "none"}, "notes_on_the_results": {"notes": ["Every transition is moved up by 0.93 eV, which without the coupling would make the least direct gap 5.55 eV, as in HSE06. The coupling narrows r²SCAN's least direct gap by 0.71 eV, to 3.91 eV, which the shift makes 4.84 eV. It narrows r²SCAN's band gap by 0.63 eV, and the same change turns the 5.31 eV in HSE06 into 4.68 eV.", "All polarisations reach 1 per μm together, at 4.84 eV.", "Up to 12 eV, the mean ε₂, smoothed by 0.1 eV, has peaks of 1.1 at 5.0 eV, 2.4 at 7.5 eV and 3.2 at 9.8 eV.", "Without the coupling, by the same functional and shift, absorption would reach 1 per μm at 5.60 eV, which is 0.29 eV above its band gap of 5.31 eV; the spread between polarisations would be 0.17 eV; the index at 589 nm would be 1.79; the Abbe number would be 48.1; a film's efficiency would be 0.0%.", "The remaining notes are on the crystal's structure and ground state.", "The ground state's band edges weren't searched for again with spin–orbit coupling, so its gap with that may be too wide.", "Without spin–orbit coupling, a wide gap in r²SCAN of an oxide of Bi is typically within about 10% of the measured edge of absorption."]}, "run_times": {"this_property": ["r²SCAN single point (42 atoms, 24 k-points): 9 s on 16 vCPUs (AMD EPYC).", "HSE06 single point with band energies (42 atoms, 12 k-points, bands at 5 k-points): 37 s on 16 vCPUs (AMD EPYC).", "r²SCAN+SOC single point with band energies (42 atoms, 24 k-points, with a search for the band edges over many further k-points): 41 s on 16 vCPUs (AMD EPYC).", "r²SCAN+SOC single point with independent-particle optics (42 atoms, 45 k-points, 360-point k-mesh for the optics, 612 bands): 21 min on 16 vCPUs (AMD EPYC).", "r²SCAN single point with independent-particle optics, 2 runs (42 atoms, 306 bands): 51 s (36 k-points, 18-point k-mesh for the optics, k·p interpolation between the k-points) and 99 s (45 k-points, 360-point k-mesh for the optics) on 16 vCPUs (AMD EPYC).", "Together these used 6.7 vCPU-hours."]}}